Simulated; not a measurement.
{"formula": "Cs2RhOCl5", "space_group": "Cmcm", "property": "relaxed structure and formation energy", "method": {"name": "r²SCAN+rVV10", "program": "dft", "known_error": "On compounds with a large volume per atom in our tests, it missed measured formation enthalpies by 0.06 eV per atom and volumes by 1.7% on average. Its competing phases and elements may have used one too. Put on one zero, their energies agreed within 0.13 meV per atom in nine of ten, but about one magnetic run in fifty ended in another state."}, "notes": ["The hull is built from a list of measured and predicted phases of these elements, in the same method. Most of those were relaxed by a learned potential and then loosely by DFT, which in a few left the potential's cell as it was.", "In our tests the cohesive energies of 22 transition metals missed by 0.4 eV per atom on average, and a compound carries its elements' errors in proportion.", "A label such as Cs1 counts that element's sites, in the structure's order.", "The formation energy is relative to bcc Cs, fcc Rh, O₂ molecules and Cl₂ molecules.", "Our list of phases has no other structure of this formula, so none was compared.", "Its gap is called direct or indirect in the zone of the magnetic cell, which is twice as large as the crystal's primitive cell and folds its bands.", "Without a U, the gap in r²SCAN+rVV10 of a compound with moments on an open d shell can be several times too narrow.", "The calculation leaves out spin–orbit coupling, which is strong on Rh, and can change or remove the moments, and with them the order and any gap.", "r²SCAN+rVV10 can choose the wrong magnetic order, or give one to a crystal that really has none."], "values": {"formation_energy_eV_per_atom": -1.46, "energy_above_hull_meV_per_atom": 65, "cohesive_energy_eV_per_atom": 3.32, "band_gap_eV": 1.51, "gap_is_direct": true, "least_direct_gap_eV": 1.51, "density_g_per_cm3": 3.8, "volume_Å3_per_atom": 27.27, "magnetic_order": "antiferromagnetic", "kind_of_order_is_decided_in_this_method": true, "net_moment_μB_per_formula_unit": 0.0, "dimensions_of_bonding": 3, "is_polar": false, "nearest_neighbours_Å": {"Rh–O": 1.76, "Rh–Cl": 2.35, "Cs–Cl": 3.46}, "neighbours": {"Cs1": "9 Cl (4 at 3.46, 1 at 3.47 and 4 at 3.49 Å) and 2 O at 3.61 Å", "Cs2": "10 Cl (4 at 3.56 and 6 at 3.57 Å) and 1 O at 3.80 Å [2 more Cl at 4.23 Å]", "Rh": "1 O at 1.76 Å and 5 Cl (4 at 2.35 and 1 at 2.40 Å) [RhOCl₅ octahedron]", "O": "1 Rh at 1.76 Å and 3 Cs (2 at 3.61 and 1 at 3.80 Å)", "Cl1": "1 Rh at 2.40 Å and 3 Cs (1 at 3.47 and 2 at 3.57 Å)", "Cl2": "1 Rh at 2.35 Å and 4 Cs at 3.46 to 3.57 Å"}, "lowest_mixture_of_other_formulas": [{"formula": "Cs3Rh2Cl9", "space_group": "P6_3/mmc", "share_of_atoms": 0.778, "formation_energy_eV_per_atom": -1.616, "structure_is_from": "Alexandria"}, {"formula": "O2", "space_group": "P4_2/mnm", "share_of_atoms": 0.111, "formation_energy_eV_per_atom": -0.069, "structure_is_from": "the Materials Project"}, {"formula": "CsCl", "space_group": "Pm-3m", "share_of_atoms": 0.111, "formation_energy_eV_per_atom": -2.341, "structure_is_from": "the Materials Project"}], "energy_above_that_mixture_meV_per_atom": 65}, "structure": {"cell": {"a": 7.13, "b": 16.374, "c": 8.41}, "sites": [["Cs", "4c", 0, 0.0315, 0.25], ["Cs", "4c", 0, 0.7292, 0.25], ["Rh", "4c", 0, 0.3896, 0.25], ["O", "4c", 0, 0.497, 0.25], ["Cl", "4c", 0, 0.2431, 0.25], ["Cl", "16h", 0.2337, 0.3838, 0.0526]], "relaxed_in": "r²SCAN+rVV10", "before_relaxation": {"source": "a calculated one from the Materials Project", "space_group": "Cmcm", "cell": {"a": 7.411, "b": 17.55, "c": 8.455}, "sites": [["Cs", "4c", 0, 0.0302, 0.25], ["Cs", "4c", 0, 0.7429, 0.25], ["Rh", "4c", 0, 0.3919, 0.25], ["O", "4c", 0, 0.4942, 0.25], ["Cl", "4c", 0, 0.2539, 0.25], ["Cl", "16h", 0.2263, 0.3875, 0.05]]}}, "notes_on_the_results": {"notes": ["DFT reaches this structure both by itself and after a learned potential has taken the relaxation's first steps. No distortion of lower symmetry was looked for, except any that an order of spins or orbitals brings, so the crystal may be unstable against one.", "The relaxed crystal is itself among the listed phases, one from the Materials Project, and the Materials Project or the COD lists a sample in its space group. But such lists sometimes leave out a sample's hydrogen, and with so much oxygen that one may really be a hydrate or a hydroxide, so this crystal needn't have been made."]}, "run_times": {"relaxation_and_ground_state": ["r²SCAN+rVV10 single point, 4 runs (18 atoms, 24 k-points): from 13 s (light settings) to 27 s (spin-polarised, light settings) on 4 vCPUs (AMD EPYC), summing to 81 s.", "r²SCAN+rVV10 single point, 12 runs (spin-polarised): from 9 s (18 atoms, 36 k-points, light settings) to 48 s (36 atoms, 72 k-points) on 16 vCPUs (AMD EPYC), summing to 3.6 min.", "r²SCAN+rVV10 relaxation, 3 runs (18 atoms, spin-polarised): from 10 s (3×3×3 k-mesh, 2 steps) to 21 s (24 k-points, 6 steps) on 16 vCPUs (AMD EPYC), summing to 50 s.", "r²SCAN+rVV10 single point with band energies, 2 runs (36 atoms, 72 k-points, spin-polarised): 86 s (bands at 25 k-points) and 1.8 min (bands at 44 k-points) on 16 vCPUs (AMD EPYC).", "Together these used 2.1 vCPU-hours."]}}